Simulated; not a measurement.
{"formula": "ThOsSi3", "space_group": "I4mm", "property": "optical response and colour of a metal", "method": {"name": "r²SCAN", "program": "dft", "known_error": "In our tests on 21 metals, its reflectance near 633 nm missed the measured one by 4 percentage points in the median, but by 19 to 28 in copper, TiN and AuAl₂, and in an earlier test by 38 in VN."}, "notes": ["The spectrum is that of independent particles, without local fields or spin–orbit coupling. The free electrons' damping isn't calculated, but taken as 0.1 eV. The transitions between bands are smeared by 0.1 eV, and their lifetimes, which would smooth peaks and dips, are left out.", "A reflectance is a flat surface's at normal incidence, and the colour is that of its mirror reflection in daylight. They and ε are means over polarisations. The film is free-standing and has that mean ε, and the sunlight is AM1.5G. The sphere is far smaller than the wavelength, and a value for a range is a mean over photon energy.", "The lowest plasmon is taken as the first energy at which ε₁ rises through zero with an ε₂ under 2, or under 5 if that zero is sharp. The strongest peak of energy loss can lie far higher. Over 8 eV ε₁ often grazes zero, so the plasmon can be many eV wide, and another zero could have counted. Its energy hasn't been tested against measurement."], "structure": {"cell": {"a": 4.241, "c": 9.961}, "sites": [["Th", "2a", 0, 0, 0], ["Os", "2a", 0, 0, 0.3388], ["Si", "2a", 0, 0, 0.575], ["Si", "4b", 0, 0.5, 0.2311]], "relaxed_in": "r²SCAN", "starting_structure": "a calculated one from the Materials Project"}, "values": {"unscreened_plasma_energy_of_free_electrons_eV": 3.53, "least_unscreened_plasma_energy_over_polarisations_eV": 3.29, "polarisation_of_plasmon_and_onset": "along c", "lowest_plasmon_eV": 17.47, "interband_onset_eV": null, "reflectance_percent": {"450 nm": 51, "550 nm": 52, "633 nm": 54, "650 nm": 53}, "permittivity_at_633_nm": {"ε1": 9.7, "ε2": 27}, "interband_ε2": {"0.5 eV": 19, "0.75 eV": 21, "1 eV": 23, "1.25 eV": 19, "1.5 eV": 20, "2 eV": 27, "3 eV": 18, "5 eV": 14}, "colour_CIELAB": {"L*": 78, "a*": 1, "b*": 2, "C*": 2}, "sunlight_absorbed_by_an_opaque_piece_percent": 48, "daylight_through_a_10_nm_film_percent": 19, "width_of_hyperbolic_range_eV": 0.0, "absorption_of_a_small_sphere_in_water_um2_per_um3": {"400 to 700 nm": 10, "700 to 1350 nm": 4.0}, "mean_interband_ε2_from_800_to_2500_nm": 20}, "ground_state": {"method": "r²SCAN", "program": "dft", "energy_above_hull_meV_per_atom": 0, "magnetic_order": "none"}, "notes_on_the_results": {"notes": ["The free electrons' plasma energy is 3.53 eV (3.3 across c and 4.0 along c). The plasmon is given for light polarised along c, where the crystal conducts best. That polarisation's ε₁ first rises through zero at 0.81 eV, but with an ε₂ of 24 that is too damped to count as a plasmon. The lowest zero that is sharp, or has little loss, is the plasmon at 17.47 eV.", "Up to 8 eV, the mean ε₂ of the transitions between bands has local peaks of 24 at 1.0 eV and 29 at 1.8 eV. For light polarised along c, the ε₂ of the transitions between bands is already over 1 at 0.3 eV, the lowest energy that is looked at, so no onset is given. A clear window, in which it stays under 1 just above the plasmon, is looked for only where the plasmon lies under 5 eV.", "At 633 nm, by axis, ε is 7.6 + 34i across c and 14 + 13i along c. Depending on the polarisation, it reflects 59% across c and 43% along c, a contrast of 16 points.", "The absorption of a small sphere of it in water has no strong, clear peak between 0.5 and 5 eV, but rises to 39 μm² per μm³ by 5 eV. The sphere's plasmon needs ε₁ near −3.5 and a small ε₂.", "From 4.61 eV to 5.01 eV, ε₁ is negative for one polarisation and positive for another, and that is the widest of several such stretches. But to count as hyperbolic it has to be larger in size than ε₂ in both, and no such range is 0.05 eV wide. Within that stretch it comes nearest at 4.87 eV, where ε is −1.8 + 14i across c and 2.0 + 15i along c."]}, "run_times": {"this_property": ["r²SCAN single point with independent-particle optics (5 atoms, 600 k-points, 44 empty bands): 1.8 min on 4 vCPUs (Intel Xeon)."]}}